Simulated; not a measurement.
{"formula": "ZrNi2Si2", "space_group": "I4/mmm", "property": "plasma frequency and Fermi velocity", "method": {"name": "r²SCAN", "program": "The DFT code and BoltzTraP2 26.3.1", "known_error": "In our tests on 28 metals, its plasma frequencies missed the measured ones by 13% in the median and were mostly too high, most of all in the magnets Fe and FeSn, at 1.7 and 2.6 times the measured."}, "notes": ["BoltzTraP2 interpolated the bands from 712 irreducible k-points. The sums over the Fermi surface are at 300 K, without spin–orbit coupling. The plasma frequency is Drude's, unscreened. All electrons are taken to have one mean free path λ, which isn't calculated. Correlations that make electrons heavier are left out."], "structure": {"cell": {"a": 3.752, "c": 9.637}, "sites": [["Zr", "2a", 0, 0, 0], ["Ni", "4d", 0, 0.5, 0.25], ["Si", "4e", 0, 0, 0.3792]], "relaxed_in": "r²SCAN", "starting_structure": "a measured one from the Crystallography Open Database"}, "values": {"plasma_frequency_eV": 5.37, "rms_fermi_velocity_1e5_m_per_s": 5.42, "resistivity_times_mean_free_path_1e-16_ohm_m2": 9.68, "lowest_plasma_frequency_eV": 4.69, "highest_plasma_frequency_eV": 6.51, "resistivity_times_mean_free_path_along_best_axis_1e-16_ohm_m2": 7.22, "resistivity_times_mean_free_path_along_worst_axis_1e-16_ohm_m2": 11.7}, "ground_state": {"method": "r²SCAN", "program": "dft", "energy_above_hull_meV_per_atom": 0, "magnetic_order": "none"}, "notes_on_the_results": {"notes": ["The plasma frequency is 4.69 eV in the ab plane and 6.51 along c, with a root mean square of 5.37.", "The resistivity times λ is 11.7 × 10⁻¹⁶ Ω m² in the ab plane and 7.22 along c, with a harmonic mean of 9.68."]}, "run_times": {"this_property": ["r²SCAN single point with band energies, 4 runs (5 atoms, 800 k-points): from 7 s (bands at 264 k-points) to 11 s (bands at 108 k-points) on 4 vCPUs, summing to 32 s.", "r²SCAN single point with band energies (5 atoms, 800 k-points, bands at 712 k-points): 11 s on 16 vCPUs (AMD EPYC).", "BoltzTraP2, band interpolation and Boltzmann transport, 3 runs (5 atoms, 4 bands): from 6 s (264 irreducible k-points) to 8 s (712 irreducible k-points) on 4 vCPUs (Intel Xeon), summing to 21 s.", "Together these used 6.5 vCPU-minutes."]}}